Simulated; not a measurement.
{"title": "A matched pair for the selective deposition of Mo: MoF₆, with no inhibitor, on Mo(110) and on GaN", "precursor": "MoF₆ [molybdenum hexafluoride]", "co-reactant": "H₂ [hydrogen]", "series": ["Selective deposition: each precursor, with no inhibitor, on two surfaces. The first is bare Mo(110), and the second is GaN(0001), with OH on three in four of the top Ga atoms and H₂O on the rest", "Selective deposition: MoF₆ [molybdenum hexafluoride], with no inhibitor, on two surfaces. The first is bare Mo(110), and the second is each member in turn"], "method": "Plane-wave PAW DFT, on periodic slabs. Learned potentials quenched any glass and proposed the poses and paths, and r²SCAN+rVV10 refined the lowest, so it gives the structures, bond lengths and charges. The other functionals' energies are single points on those structures, with hybrids only where the slab has a gap. A lower pose or path may exist, and only a few sorts of first reaction were searched.", "known_errors": "Such calculations failed our test of whether they predict a measured selectivity. A kinetic rule, which we fixed beforehand, turned their energies into a call of growth on one surface, on the other, or with no selectivity. It was right for 22 of 50 published cases (44%), where always saying “no selectivity” is right for 25. Of the 25 selective cases it got 6 and had 3 backwards, and it called 9 of the other 25 selective. Where all the functionals agreed it was right for 19 of 38. On 24 further cases it got 11, as does that same guess. This tests the slabs, the energies and that rule together, and says nothing of any one energy's accuracy. The simpler comparisons of rates that are given here weren't tested themselves, and neither they nor the methods' agreement should be read as a forecast of whether or where a film grows. Each surface is one small, ideal patch, which is taken to stay as it is. A rate is that of the most reactive site that was found, however scarce, so a face with few such sites can seem as reactive as one with many. Steps, grain boundaries, dirt, later reactions, the precursor's decomposition in the gas and the growth of nuclei are left out, so a ratio of first steps' rates isn't a film's selectivity. This method's transition states missed our check against measurements: r²SCAN+rVV10 put 18 of 19, mostly of small molecules on silicon and metals, lower against the gas than experiments do, and was off by 0.38 eV on average (76% of their mean size, or 3.7 decades in a rate at 250 °C), and rev-vdW-DF2 by 0.30 eV (59%). A second check judged r²SCAN+rVV10's mean errors by pass marks that we fixed beforehand. Its measurements are mostly of small molecules, and its desorptions mostly of weakly bound ones, near 200 K. The 55 free-energy barriers to desorption from metals were 22% off, mostly too high, which passes, but is no better than guessing one value for all (rev-vdW-DF2 was 30% off, mostly too low, and misses). Without Au and Ag r²SCAN+rVV10's error is 32%, which would miss. The 31 on bare oxides and graphite were 18% off, which passes (rev-vdW-DF2 was 29% off, and misses). The 20 prefactors of desorption were 1.5 decades off, mostly too high, which only just passes, but is no better than guessing one value for all. The 16 free-energy barriers to a first reaction on metals were 26% off, mostly too low, which misses (rev-vdW-DF2 was 26% off, mostly too low, and misses). The 14 free-energy barriers to a layer's decomposition on metals were 51% off, mostly too high, which misses, and is no better than guessing one value for all (rev-vdW-DF2 was 50% off, and misses). The worst was four times too high, in a perfect layer that left its fragments no free site, and 3 more layers gave no value. The 10 chances that a precursor reacts at a collision were 4.2 decades off, too high in 8, which misses, and is no better than guessing one value for all (rev-vdW-DF2 was 4.0 decades off, too high in 8, and misses). About half of those references are our estimates from the dose that saturates a face, whereas the calculation is for its best site. The 12 chances that H₂ or CH₄ reacts at a collision with a metal were 1.6 decades off, too high in 12, which passes (rev-vdW-DF2 was 1.0 decades off, too high in 10, and passes). The 43 full layers' densities were 27% off, which misses. On metals the outcome was right for 42 of 43 molecules that react on heating, and 18 of 27 that leave whole, which misses. Another 5 of its slowest cases hadn't ended. No rate was checked for a precursor of Mo, Ru or Hf, on a native oxide, or for any precursor on a layer. The GaN slab isn't in its lowest form. The values here count from the slab as it was prepared, unless they say otherwise.", "definitions": "Energies are electronic ones, in eV, with no zero-point term. A binding energy, a top and a reaction energy count from the surface and the molecule apart, and are negative where they lie lower. A reaction's top is its highest saddle, or what stands in for one, and its products may lie higher still. Its barrier is that top above the whole molecule's bound state, as it's given. No barrier was searched between that state and the gas or a path's start, so the desorption barrier is taken as the binding's size. A reaction's values are those of the site where its path was followed, and its product may lie lower at another. A table of the fastest reaction's rates takes each method's own fastest at each temperature. A star marks what is bound to the surface, and ·H a molecule or ligand that has taken up a hydrogen.", "rates": {"about": "Rates are by transition-state theory, from each named method's energies on r²SCAN+rVV10's structures, with a value for each temperature. The spread is the range of the methods' logarithms. rev-vdW-DF2 and optB88-vdW are close kin, so their agreement shows little. Gases are ideal, with their translation, rigid rotation, symmetry number and spin. Calculated vibrations are r²SCAN+rVV10's harmonic ones, of the whole molecule and of the surface's light atoms that it engages. A small imaginary one counts as real, and any under 50 cm⁻¹ is raised to that. Estimated vibrations come from a rule of ours, which turns a gas's rigid motions into soft vibrations and is fitted to calculated ones, so their prefactors are only typical ones. On 919 calculated states, most of them outside that fit, it misses the free energy's thermal part by 12% on average (about 13-fold in a rate at 280 °C), and by far more with bulky ligands, so it's shifted to match a like calculated state where there is one. Every site is taken to cover 0.2 nm², to match the calculated one, to ignore its neighbours and to trap each molecule that strikes it while it's empty. Desorption follows from that by detailed balance. “At once” marks a constant over kT/h, about 10¹³ s⁻¹, where this theory fails and no spread is given. A reaction's rate is how fast an unreacted site is converted for good, if that were its only reaction. A product can fall back until its by-product leaves, or until a further step uses it up, which is assumed to take a second. Only the time that a site spends unreacted is counted, so a rate can exceed that step's. A reaction with no barrier, whose product lies below the bound molecule, is taken straight from the gas, with no wait as that molecule, so its rate is an upper limit. An H atom that splits off an arriving molecule on a metal is assumed not to return. The rate includes the wait for a molecule, so it can't exceed the collisions, and methods that all reach that limit may still differ on the barrier. Tunnelling, other conformers and a weakly bound molecule's free gliding are left out, so the spread isn't the whole error. These are single steps on an ideal face, and not rates of growth.", "celsius": [250, 400, 550], "pressures_Pa": {"precursor": 10, "co-reactant": 100}}, "surfaces": {"Mo(110)": {"is": "bare Mo(110)", "work_function_eV": {"r²SCAN+rVV10": 4.74}}, "GaN": {"is": "GaN(0001), with OH on three in four of the top Ga atoms and H₂O on the rest", "note": "The slab is undoped, so the field of the crystal's spontaneous polarisation isn't screened by carriers.", "slab's_band_edges_from_the_vacuum_eV": {"r²SCAN+rVV10": {"highest_filled": -6.6, "lowest_empty": -3.56}, "HSE06-D3(BJ)": {"highest_filled": -7.2, "lowest_empty": -3.44}}}}, "precursor_on_the_clean_surfaces": {"Mo(110)": {"cell": "1.12 nm², 64 atoms before the gas, 3×3 k-points and 570 eV", "whole_molecule": {"held_by": "4 bonds between its F and the face's Mo and 2 bonds between its Mo and the face's Mo", "shortest_distances_Å": {"its F to the face's Mo": 2.07, "its Mo to the face's Mo": 3.21}, "its_most_stretched_bond": "Mo–F, by 13%", "bader_charge_of_the_bound_molecule_e": -1.64, "binding_energy_eV": {"r²SCAN+rVV10": -3.39, "rev-vdW-DF2": -2.59, "optB88-vdW": -2.79, "spread": "0.80 eV (24%)"}, "vibrations": "calculated", "desorption": {"log10_prefactor_per_second_at_400_C": 15.7, "log10_rate_constant_per_second": {"r²SCAN+rVV10": [-15.9, -8.8, -4.3], "rev-vdW-DF2": [-8.1, -2.8, 0.6], "optB88-vdW": [-10.0, -4.3, -0.7], "spread": [7.8, 6.0, 4.9]}}}, "fastest_reaction_by_r²SCAN+rVV10_at_400_C": {"equation": "MoF₆ → MoF₄* + F* + F*", "doubts": ["Some of these results are doubtful; see the notes after them."], "sort": "a reaction in which its Mo–F bond parts", "bader_charge_of_the_gas's_atoms_at_its_end_e": -3.02, "reaction_energy_eV": {"r²SCAN+rVV10": -6.16, "rev-vdW-DF2": -5.26, "optB88-vdW": -5.4, "spread": "0.90 eV (15%)"}, "vibrations": "calculated", "notes_on_the_results": {"doubts": ["No barrier was found on the path to its product, so its rate is an upper limit.", "Its reaction energy is that of a lower form of the product, to which no way was calculated."]}}, "log10_rate_of_the_fastest_reaction_per_site_per_second": {"r²SCAN+rVV10": [4.2, 4.1, 4.1], "rev-vdW-DF2": [4.2, 4.1, 4.1], "optB88-vdW": [4.2, 4.1, 4.1], "spread": [0.0, 0.0, 0.0]}, "other_reactions": [{"equation": "MoF₆ → MoF₄* + F* + F*, in which further bonds part too", "doubts": ["Some of these results are doubtful; see the notes after them."], "r²SCAN+rVV10": {"top_eV": -3.38, "reaction_energy_eV": -6.08}, "notes_on_the_results": {"doubts": ["Bonds other than its own changed too, and the energies include that.", "Its reaction energy is that of a lower form of the product, to which no way was calculated."]}}]}, "GaN": {"cell": "1.05 nm², 132 atoms before the gas, 2×2 k-points and 570 eV", "doubts": ["Some of these results are doubtful; see the notes after them."], "whole_molecule": {"held_by": "1 bond between its Mo and the face's O and 7 hydrogen bonds between its F and the face's H", "shortest_distances_Å": {"its Mo to the face's O": 1.8, "its F to the face's H": 1.49}, "its_most_stretched_bond": "Mo–F, by 8%", "bader_charge_of_the_bound_molecule_e": -0.6, "binding_energy_eV": {"r²SCAN+rVV10": -1.72, "rev-vdW-DF2": -1.33, "optB88-vdW": -1.49, "HSE06-D3(BJ)": -1.67, "ωB97M-V": -1.58, "spread": "0.39 eV (23%)"}, "vibrations": "calculated", "desorption": {"log10_prefactor_per_second_at_400_C": 18.8, "log10_rate_constant_per_second": {"rev-vdW-DF2": [6.6, 9.3, 11.1], "optB88-vdW": [5.1, 8.2, 10.1], "HSE06-D3(BJ)": [3.3, 6.8, 9.0], "ωB97M-V": [4.2, 7.5, 9.5]}}}, "fastest_reaction_by_r²SCAN+rVV10_at_400_C": {"equation": "O–H* + MoF₆ → O–MoF₅* + HF", "sort": "exchange of its F with the face's O–H", "lengths_at_its_top_Å": {"O–H, parting": 1.3, "H–F, forming": 1.05, "Mo–O, forming": 1.79}, "barrier_eV": {"r²SCAN+rVV10": 0.6, "rev-vdW-DF2": 0.53, "optB88-vdW": 0.53, "HSE06-D3(BJ)": 0.49, "ωB97M-V": 0.59, "spread": "0.11 eV (18%)"}, "top_eV": {"r²SCAN+rVV10": -1.12, "rev-vdW-DF2": -0.8, "optB88-vdW": -0.96, "HSE06-D3(BJ)": -1.19, "ωB97M-V": -0.99, "spread": "0.39 eV (35%)"}, "reaction_energy_with_the_by_product_in_the_gas_eV": {"r²SCAN+rVV10": -0.41, "rev-vdW-DF2": -0.22, "optB88-vdW": -0.36, "HSE06-D3(BJ)": -0.6, "ωB97M-V": -0.46, "spread": "0.38 eV (93%)"}, "the_same_with_the_product_settled_to_a_lower_form_which_the_rates_do_not_use_eV": {"r²SCAN+rVV10": -0.82, "rev-vdW-DF2": -0.68, "optB88-vdW": -0.81, "HSE06-D3(BJ)": -1.06, "ωB97M-V": -0.88, "spread": "0.38 eV (46%)"}, "desorption_barrier_of_the_by_product_eV": {"r²SCAN+rVV10": 0.91, "rev-vdW-DF2": 0.84, "optB88-vdW": 0.84, "HSE06-D3(BJ)": 0.82, "ωB97M-V": 0.7, "spread": "0.21 eV (23%)"}, "vibrations": "calculated", "log10_prefactor_per_second_at_400_C": 13.9}, "log10_rate_of_the_fastest_reaction_per_site_per_second": {"r²SCAN+rVV10": [4.2, 4.1, 4.1], "rev-vdW-DF2": [4.2, 4.0, 3.5], "optB88-vdW": [4.2, 4.1, 4.0], "HSE06-D3(BJ)": [4.2, 4.1, 4.1], "ωB97M-V": [4.2, 4.1, 4.0], "spread": [0.0, 0.1, 0.6]}, "other_reactions": [{"equation": "MoF₆ → MoF₅* + F*", "doubts": ["Some of these results are doubtful; see the notes after them."], "r²SCAN+rVV10": {"top_eV": -0.48, "reaction_energy_eV": -1.96}, "notes_on_the_results": {"doubts": ["At 400 °C its product mostly falls back.", "Its saddle is very loose, or another motion's.", "Bonds other than its own changed too, and the energies include that.", "Its reaction energy is that of a lower form of the product, to which no way was calculated."]}}], "notes_on_the_results": {"doubts": ["3 of the face's protons moved to, or well towards, another atom under the bound molecule. The binding includes that, and no barrier to it was searched for."]}}}, "co_reactant_on_the_clean_surface": {"Mo(110)": {"cell": "1.12 nm², 64 atoms before the gas, 3×3 k-points and 510 eV", "whole_molecule": {"held_by": "2 bonds between its H and the face's Mo", "shortest_distances_Å": {"its H to the face's Mo": 1.88}, "its_most_stretched_bond": "H–H, by 17%", "bader_charge_of_the_bound_molecule_e": -0.17, "binding_energy_eV": {"r²SCAN+rVV10": -0.5, "rev-vdW-DF2": -0.4, "optB88-vdW": -0.35, "spread": "0.15 eV (30%)"}, "vibrations": "calculated", "desorption": {"log10_prefactor_per_second_at_400_C": 14.4, "log10_rate_constant_per_second": {"r²SCAN+rVV10": [10.2, 11.2, 11.7], "rev-vdW-DF2": [11.1, 11.9, 12.3], "optB88-vdW": [11.6, 12.3, 12.6], "spread": [1.4, 1.1, 0.9]}}}, "fastest_reaction_by_r²SCAN+rVV10_at_400_C": {"equation": "H₂ → H* + H*", "doubts": ["Some of these results are doubtful; see the notes after them."], "sort": "scission of its H–H bond", "lengths_at_its_top_Å": {"H–H, parting": 1.06}, "bader_charge_of_the_gas's_atoms_at_its_end_e": -0.98, "barrier_eV": {"r²SCAN+rVV10": 0.05, "rev-vdW-DF2": 0.07, "optB88-vdW": 0.08, "spread": "0.03 eV"}, "top_eV": {"r²SCAN+rVV10": -0.45, "rev-vdW-DF2": -0.34, "optB88-vdW": -0.27, "spread": "0.18 eV (40%)"}, "reaction_energy_eV": {"r²SCAN+rVV10": -1.62, "rev-vdW-DF2": -1.41, "optB88-vdW": -1.33, "spread": "0.29 eV (18%)"}, "vibrations": "calculated", "log10_prefactor_per_second_at_400_C": 13.0, "notes_on_the_results": {"doubts": ["By r²SCAN+rVV10 at 400 °C its H could return within a second, so its rate holds only if that H is carried off."]}}, "log10_rate_of_the_fastest_reaction_per_site_per_second": {"r²SCAN+rVV10": [6.2, 6.2, 6.1], "rev-vdW-DF2": [6.2, 6.1, 6.0], "optB88-vdW": [6.2, 6.0, 5.9], "spread": [0.0, 0.2, 0.2]}}}, "comparison": {"about": "These are calculated steps on ideal slabs, and no forecast of whether or where a film grows, even where the methods agree. A rule that we built on such steps called 22 of 50 published cases of selective deposition rightly (44%), where always saying “no selectivity” gets 25. What follows comes from the same states as the rates above. The precursor's uptake is how often an empty site gains it for at least a second. Where the bound molecule stays that long, every collision is assumed to count, less any that a calculated saddle before that state turns back. Otherwise it's the collisions times the chance of its likeliest reaction that leaves its central atom there. It has a range where a product can fall back or carry that atom off, or where the whole molecule, if it ignored its neighbours, would fill most sites but leaves within a second, as the further step that uses that state up takes a second or no time. Where r²SCAN+rVV10 has a by-product leave within that second, its calculated exit is the further step, and gives no range.", "log10_of_the_precursor's_uptake_on_Mo(110)_over_that_on_GaN": {"r²SCAN+rVV10": [0.0, 0.0, 0.0], "rev-vdW-DF2": [0.0, 0.1, 0.6], "optB88-vdW": [0.0, 0.0, 0.1], "spread": [0.0, 0.1, 0.6]}, "at_400_C": "By r²SCAN+rVV10, on Mo(110) the precursor binds by 3.4 eV and stays, and is assumed to be taken up at every collision, which is an upper limit, as any barrier on its way in is left out. On GaN the precursor is taken up by reacting (O–H* + MoF₆ → O–MoF₅* + HF), at about 10^4 s⁻¹. On GaN part of that reaction's way has no calculated top, so the rate may be too high. Its calculated uptake is within tenfold on the two by all 3 methods. It's over 1 s⁻¹ on both by all 3 methods."}, "run_times": {"about": "Measured hours of all the calculations that this pair draws on, most of which other records share. A card is a GPU.", "programs": ["dft", "dft", "PET-MAD-S 1.6.0", "dft-python", "simple-dftd3 1.7"], "r²SCAN+rVV10": {"core_hours": 1089.77}, "rev-vdW-DF2": {"core_hours": 49.97}, "optB88-vdW": {"core_hours": 63.16}, "HSE06-D3(BJ)": {"core_hours": 82.42}, "ωB97M-V": {"core_hours": 203.36}, "searches, and other runs": {"core_hours": 169.96, "card_hours": 0.07}}}